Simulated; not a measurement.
{"compound": "Ti(C9H18N2O)2", "formula": "C18H36N4O2Ti", "g_per_mol": 388.4, "ligands_with_charges_guessed_from_their_bond_lengths": {"C9H18N2O": "CC1(C)C[N-]CCOCC[N-]C1, bound by 2 N and 1 O in the start"}, "crystal": "This packing is hypothetical. The start is the measured structure of Zr(C9H18N2O)2 (at 120 K, Porter et al., 2005, doi:10.1039/b418431a; COD 7008168), with its Zr replaced by Ti. A real crystal of the compound, if there is one, may pack or join in another way, which would probably make it less volatile. As it's used here, it's in P2_1/c and is made of molecules, with 4 C18H36N4O2Ti in a primitive cell.", "method": "Plane-wave PAW DFT in VASP 6.6.1, at 520 eV, without spin–orbit coupling. rev-vdW-DF2 relaxed the crystal, with its cell and in its starting symmetry unless a mode at Γ proved clearly unstable, and the free molecule. r²SCAN-D4, r²SCAN+rVV10 and, in all but the dearest crystals, PBE0-D4 are single points on those structures. The compound is taken to stay this crystal and to evaporate whole: melting, other crystal forms, the loss of a ligand and decomposition weren't calculated, so a value doesn't show that it can be sublimed. Each molecule is in a cube that keeps it over 9 Å from its images, with a dipole correction. The crystal's k-mesh is 2×2×1 for its energies, in a primitive cell of 10.3×11.1×17.0 Å, and repeats over at least 10.5 Å for its relaxation. PBE0's exact exchange is cut off at 7 Å in both phases. No larger or smaller molecule was tried in the vapour. Its vibrations weren't calculated, so it has no vapour pressure, and the crystal's stability is untested.", "known_errors": ["In a check against measurements, rev-vdW-DF2 met our marks for enthalpies and temperatures, but missed our mark for changes between like compounds. They're mostly halides, carbonyls, cyclopentadienyls and β-diketonates, with no amide or alkoxide. Some vibrations, single points and gases' shapes were redone after its first scores.", "On 69 measured crystals the enthalpy's mean error was 13% in rev-vdW-DF2, 13% in r²SCAN-D4, 19% in r²SCAN+rVV10 and 11% in PBE0-D4, with biases of +8%, +3%, +17% and +3%. Part of that is the measurements', as two of one compound differ by 13% on average, in the 39 that have several. In rev-vdW-DF2 the change between 92 like pairs was off by 14 kJ/mol (81% of its mean size), with the right sign in 40 of the 53 changes of 10 kJ/mol or more.", "On 29, the kelvins at which a measured pressure is reached were off by 8%, 12%, 8% and 12%, in that order of methods, and the pressures by a mean 1.0, 1.6, 1.0 and 1.7 powers of ten. For the 16 metal-organics, hypothetical packings included, log10 of the calculated pressure over the measured one averaged +1.2, +1.9, +0.1 and +2.4, and 9 M(acac)3's entropies of sublimation were 12 to 20% too high, which r²SCAN+rVV10's high enthalpies offset.", "Hypothetical packings were off by 24% in 25 enthalpies and 15% in 6 temperatures, in rev-vdW-DF2. The worst temperature, ZrBr4's, was off by -44%.", "A second DFT program, our DFT code, repeated 44 early crystals' static energies on the same structures. It differed by a mean 1.5% in r²SCAN+rVV10, but was always lower in rev-vdW-DF2: by 4 to 7% for compounds with carbon, and by up to 18% for halides.", "In small crystals, 680 eV (six tested) or finer grids (five) moved the static energies by 0.6% at most. Another 3 Å on the least vacuum and the mesh's least repeat (eleven) moved them by up to 0.3%, or 2% in SbI3. A larger cell for the vibrations moved six crystals' entropies by up to 1.6%, and their lowest optical modes by up to 7%, but in 39 whose first cell had forces of over 0.04 eV/Å it moved the entropy by up to 6%, and in 17 of those a low mode by 10 to 58%. ", "For a random 30 early molecules of over 35 atoms, a longer search of the gas's shapes, from another seed, gained at most 0.6 kJ/mol (0.3% of the static energy). "], "spin": {"net_unpaired_electrons": "0", "about": "The lowest that was found in r²SCAN, for the molecule in its starting shape. It's held in both phases, with the crystal's molecules parallel.", "others_in_kJ_per_mol_above_it": {"2": 161}}, "sublimation": [{"change": "Ti(C9H18N2O)2, crystal → Ti(C9H18N2O)2, gas", "static_energy_kJ_per_mol": {"rev-vdW-DF2": 136.0, "r²SCAN-D4": 122.5, "r²SCAN+rVV10": 145.6, "PBE0-D4": 110.9, "range": "34.7 kJ/mol, 27% of their mean size"}, "enthalpy_at_298_K_kJ_per_mol_guessed_as_2RT_less": {"rev-vdW-DF2": 131.1, "r²SCAN-D4": 117.5, "r²SCAN+rVV10": 140.6, "PBE0-D4": 106.0, "range": "34.6 kJ/mol, 28% of their mean size"}}], "parts_of_the_first_static_energy_kJ_per_mol": {"parting_the_rigid_molecules_in_rev-vdW-DF2": 140.6, "their_relaxing_in_the_gas_in_rev-vdW-DF2": -4.6, "the_D4_term_of_r²SCAN-D4": 84.5, "the_D4_term_of_PBE0-D4": 129.2}, "in_rev-vdW-DF2": {"mean_bonds_Å": {"relaxed_crystal": {"Ti–N": 1.965, "Ti–O": 2.521}, "gas": {"Ti–N": 1.959, "Ti–O": 2.514}}, "crystal": {"density_g_per_cm3": 1.337, "short_contacts_between_molecules_Å": {"H···H": 2.05, "C···H": 2.78, "O···H": 2.59}, "space_group": "P2_1/c", "hall_symbol": "-P 2ybc", "cell_Å_and_degrees": [10.276, 11.064, 16.973, 90.0, 90.071, 90.0], "fractional_sites": "Ti 0.7507 0.0375 0.6754; O 0.5787 0.0130 0.7796; O 0.9490 0.0617 0.7620; N 0.7638 0.8718 0.7191; N 0.5911 0.0046 0.6169; N 0.7520 0.2046 0.7176; N 0.8935 0.0659 0.6025; C 0.7819 0.7954 0.5435; C 0.5888 0.6668 0.5701; C 0.8956 0.4024 0.5537; C 0.6930 0.2794 0.5457; C 0.7504 0.8691 0.8045; C 0.6901 0.7735 0.6825; C 0.5628 0.8898 0.5777; C 0.8181 0.3010 0.6741; C 0.9152 0.1793 0.5605; C 0.6146 0.9140 0.8306; C 0.6587 0.7842 0.5940; C 0.8278 0.2878 0.5841; C 0.4581 0.9977 0.7366; C 0.9305 0.1663 0.8119; C 0.0572 0.0679 0.7077; C 0.4778 0.0567 0.6563; C 0.7883 0.2085 0.8005; C 0.0137 0.0096 0.6306; H 0.8517 0.7226 0.5579; H 0.8309 0.8831 0.5509; H 0.7558 0.7863 0.4806; H 0.5567 0.6719 0.5083; H 0.5028 0.6499 0.6073; H 0.6546 0.5884 0.5756; H 0.9910 0.4155 0.5825; H 0.8360 0.4836 0.5648; H 0.9118 0.3965 0.4896; H 0.6316 0.3559 0.5647; H 0.6426 0.1943 0.5600; H 0.7023 0.2841 0.4810; H 0.8261 0.9271 0.8309; H 0.7646 0.7770 0.8294; H 0.5954 0.7591 0.7130; H 0.7454 0.6876 0.6904; H 0.5566 0.9021 0.5128; H 0.4647 0.8586 0.5961; H 0.9191 0.3146 0.6962; H 0.7671 0.3881 0.6857; H 0.9046 0.1663 0.4958; H 0.0175 0.2080 0.5698; H 0.5401 0.8426 0.8261; H 0.6165 0.9461 0.8923; H 0.4372 0.9001 0.7300; H 0.3776 0.0397 0.7700; H 0.0015 0.2369 0.7955; H 0.9496 0.1407 0.8737; H 0.1427 0.0216 0.7334; H 0.0822 0.1638 0.6980; H 0.3873 0.0464 0.6208; H 0.4937 0.1545 0.6651; H 0.7227 0.1490 0.8343; H 0.7779 0.3006 0.8264; H 0.0937 0.0171 0.5868; H 0.9964 0.9124 0.6407"}, "gas": {"Ti(C9H18N2O)2": {"search": "The learned potential OrbMol-v2 relaxed 16 shaken starts, with any groups turned, and no other isomer tried. DFT relaxed the shape that it has in the crystal's start, and the potential's lowest. They ended within 0.3 kJ/mol.", "ligand_atoms_at_bonding_distance": "Ti has 4 N and 2 O", "dipole_D": 2.24, "structure_Å": "Ti -0.048 0.010 0.089; O -0.432 2.023 1.546; O -1.233 -1.663 1.543; N -1.894 0.650 -0.211; N 0.752 1.487 -0.886; N 1.162 -0.491 1.569; N 0.172 -1.687 -0.829; C -1.159 0.246 -3.208; C -1.778 2.637 -3.502; C 3.627 -3.037 0.072; C 3.271 -0.703 -0.709; C -2.566 1.039 1.017; C -2.185 1.590 -1.294; C 0.186 2.103 -2.079; C 2.128 -1.578 1.400; C 1.413 -2.448 -0.887; C -1.854 2.249 1.662; C -1.225 1.609 -2.501; C 2.592 -1.904 -0.035; C 0.343 3.083 0.938; C -0.563 -1.727 2.821; C -1.262 -2.884 0.768; C 1.389 2.428 0.032; C 0.482 -0.588 2.849; C -1.030 -2.505 -0.697; H -2.175 -0.108 -3.451; H -0.657 -0.519 -2.599; H -0.599 0.343 -4.153; H -1.079 2.769 -4.345; H -1.930 3.621 -3.029; H -2.742 2.303 -3.916; H 3.225 -3.901 0.627; H 4.536 -2.690 0.589; H 3.923 -3.383 -0.931; H 3.732 -1.020 -1.660; H 4.069 -0.301 -0.063; H 2.563 0.107 -0.936; H -2.552 0.191 1.719; H -3.634 1.301 0.852; H -2.223 2.636 -0.910; H -3.208 1.383 -1.685; H 0.863 1.968 -2.952; H 0.111 3.199 -1.922; H 1.731 -2.529 1.823; H 3.038 -1.346 1.999; H 1.773 -2.537 -1.937; H 1.219 -3.487 -0.545; H -2.111 3.191 1.151; H -2.122 2.354 2.728; H -0.334 3.723 0.344; H 0.811 3.701 1.727; H -0.088 -2.716 2.930; H -1.306 -1.613 3.630; H -2.234 -3.393 0.912; H -0.458 -3.552 1.125; H 1.945 3.225 -0.504; H 2.113 1.887 0.664; H -0.025 0.366 3.061; H 1.184 -0.772 3.691; H -0.972 -3.435 -1.300; H -1.902 -1.932 -1.055"}}}, "run_times": ["r²SCAN single point on a molecule, to choose its spin, in VASP, 2 runs (61 atoms): 109 to 371 s each on 16 vCPUs (AMD EPYC).", "rev-vdW-DF2 relaxation of a crystal and its cell in VASP (244 atoms): 1,779 s on 32 vCPUs (AMD EPYC).", "single points on a crystal, up to r²SCAN+rVV10, in VASP (244 atoms): 671 s on 32 vCPUs (AMD EPYC).", "single points on a crystal, up to PBE0, in VASP (244 atoms): 3,259 s on 32 vCPUs (AMD EPYC).", "rev-vdW-DF2 single point on a molecule in its crystal's shape, in VASP (61 atoms): 197 s on 16 vCPUs (AMD EPYC).", "a search of a molecule's shapes, with the learned potential OrbMol-v2 (61 atoms): 127 s on 8 vCPUs (AMD EPYC).", "rev-vdW-DF2 relaxation of a molecule in VASP, 2 runs (61 atoms): 801 to 1,038 s each on 16 vCPUs (AMD EPYC).", "single points on a molecule, up to r²SCAN+rVV10, in VASP (61 atoms): 620 s on 16 vCPUs (AMD EPYC).", "single points on a molecule, up to PBE0, in VASP (61 atoms): 273 s on 16 vCPUs (AMD EPYC)."]}